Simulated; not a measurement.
{"formula": "Li2CuHgF6", "space_group": "P2_1/c", "property": "refractive index and optical absorption", "method": {"name": "r²SCAN by independent particles, moved to HSE06's gap, without excitons, local fields, phonons or spin–orbit coupling", "program": "dft", "known_error": "We have no test on magnets, and in our tests on 54 other crystals with direct gaps over 1.2 eV, it missed the refractive index measured below the gap by 3% on average."}, "notes": ["The onsets share the error of HSE06's gap. In our tests on 44 magnetic insulators of 3d metals, HSE06 missed the measured gap, mostly an edge of absorption, by 0.7 eV on average, and was usually too wide.", "The remaining notes are on the crystal's structure and ground state.", "r²SCAN can choose the wrong magnetic order, or give one to a crystal that really has none."], "caution": "Some of these results are doubtful; see the notes after them.", "structure": {"cell": {"a": 5.263, "b": 5.318, "c": 9.468, "beta": 119.64}, "sites": [["Li", "4e", 0.2769, 0.0037, 0.7487], ["Cu", "2a", 0, 0, 0], ["Hg", "2d", 0.5, 0, 0.5], ["F", "4e", 0.0345, 0.1869, 0.4154], ["F", "4e", 0.2391, 0.6374, 0.4196], ["F", "4e", 0.4, 0.1579, 0.2504]], "relaxed_in": "r²SCAN", "starting_structure": "a calculated one from the Alexandria database"}, "values": {"refractive_index_at_long_wavelengths": 1.57, "electronic_permittivity": 2.47, "refractive_index_at_589_nm": 1.59, "refractive_index_at_589_nm_by_polarisation": {"at 58° from a": 1.57, "at 43° from c": 1.6, "at 34° from b": 1.6}, "birefringence_at_long_wavelengths": 0.034, "birefringence_at_589_nm": 0.036, "abbe_number": 46, "onset_of_direct_absorption_at_1_per_μm_eV": 4.13, "onset_above_band_gap_eV": 0.05, "onset_of_direct_absorption_at_10_per_μm_eV": 5.74, "direct_absorption_at_589_nm_per_μm": 0, "efficiency_of_an_ideal_solar_cell_0.5_μm_thick_by_direct_absorption_percent": 0.0}, "ground_state": {"method": "r²SCAN", "program": "dft", "energy_above_hull_meV_per_atom": 49, "magnetic_order": "antiferromagnetic"}, "notes_on_the_results": {"notes": ["Every transition is moved up by 2.30 eV, which makes the least direct gap 4.09 eV, as in HSE06. That is also its band gap.", "The transition across r²SCAN's least direct gap is forbidden or nearly so: its Kane energy 2|p|²/m is under 0.01 eV. No transition at that point up to 3.0 eV higher has a mean Kane energy of 1 eV.", "Some polarisation reaches 1 per μm at 4.12 eV, but from 4.25 to 4.58 eV none does, and only at 4.78 eV do they all. The first polarisation lies at 44° from c and the last at 20° from c, 63° apart. In between, the strongest absorption falls back to 0.05 per μm, at 4.29 eV.", "Up to 11 eV, the mean ε₂, smoothed by 0.1 eV, has peaks of 0.29 at 4.9 eV, 0.72 at 5.8 eV, 1.7 at 8.1 eV and 1.8 at 8.8 eV.", "The shift exceeds the gap that it corrects, so the strength of the absorption near the edge is uncertain. Where that absorption is strong, the index is uncertain too, even at long wavelengths. In a magnet one shift for all transitions is crude, and those within an ion's own shell, which colour many such crystals, are missing. If p, d or f levels of Hg form a band edge, spin–orbit coupling mixes them, which can brighten a weak or forbidden transition, though not one that parity forbids, and can shrink the spread between polarisations.", "A weaker band lies below the main absorption, and the onset at 1 per μm may be either's.", "The remaining notes are on the crystal's structure and ground state.", "Without a U, the gap in r²SCAN of a compound with moments on an open d shell can be several times too narrow."]}, "run_times": {"this_property": ["HSE06 single point with band energies (40 atoms, 18 k-points, bands at 7 k-points, spin-polarised): 76 s on 32 vCPUs (Intel Xeon).", "r²SCAN single point with independent-particle optics (40 atoms, 96 k-points, 280 bands, k·p interpolation between the k-points, spin-polarised): 5.0 min on 16 vCPUs (Intel Xeon).", "r²SCAN single point with independent-particle optics (40 atoms, 96 k-points, 1 k-point for the optics, 54 empty bands, spin-polarised): 3.0 min on 16 vCPUs (Intel Xeon).", "Together these used 2.8 vCPU-hours."]}}